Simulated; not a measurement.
{"formula": "SrCrTeO6", "space_group": "P-31c", "property": "Bader charges", "method": {"name": "r²SCAN, with Bader's analysis of the density", "program": "our DFT code", "known_error": "In our tests on over 100 crystals, our DFT code's and VASP's mean charges of an element differed by 0.01 e in the median, and by about 0.3 e at most, in perchlorates, where our DFT code's match a calculation with all the electrons."}, "notes": ["Sites are numbered by element in the order of the structure's list, and are given only where an element's atoms differ by 0.05 e or more.", "A range is over the atoms of one site, which the magnetic order or its distortion makes unlike.", "A Bader charge is not an oxidation state: in a salt it's usually smaller, and in an alloy it also counts how the atoms share the space.", "Our own script averages the atoms' charges, and gives any maximum of the density on a bond between two like atoms of a non-metal or metalloid to those atoms.", "The values leave out spin–orbit coupling.", "The remaining notes are on the crystal's structure and ground state.", "r²SCAN can choose the wrong magnetic order, or give one to a crystal that really has none."], "caution": "The crystal's structure or ground state is in some doubt; see the notes after the results.", "structure": {"cell": {"a": 5.118, "c": 10.789}, "sites": [["Sr", "2b", 0, 0, 0], ["Cr", "2c", "1/3", "2/3", 0.25], ["Te", "2d", "2/3", "1/3", 0.25], ["O", "12i", -0.0021, 0.3826, 0.6499]], "relaxed_in": "r²SCAN", "starting_structure": "a calculated one from the Alexandria database"}, "values": {"mean_charges_e": {"Sr": 1.72, "Cr": 2.07, "Te": 3.4, "O": -1.2}, "charges_of_unlike_sites_e": {"O": {"from": -1.22, "to": -1.16}}, "mean_basin_volumes_Å3": {"Sr": 17.7, "Cr": 6.8, "Te": 8.7, "O": 14.9}}, "ground_state": {"method": "r²SCAN", "program": "our DFT code", "energy_above_hull_meV_per_atom": 13, "magnetic_order": "antiferromagnetic"}, "notes_on_the_results": {"notes": ["The remaining notes are on the crystal's structure and ground state.", "In its magnetic order, a distortion strains the crystal by up to 1.8% and shifts atoms by up to 0.07 Å, which is averaged out in the structure that is given.", "Without a U, the gap in r²SCAN of a compound with moments on an open d shell can be several times too narrow."]}, "run_times": {"this_property": ["Our DFT code, r²SCAN single point with Bader charges (36 atoms, 90 k-points, spin-polarised): 93 s on 16 vCPUs (AMD EPYC)."]}}